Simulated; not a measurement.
{"formula": "CsK2PuCl6", "space_group": "R3", "property": "relaxed structure and formation energy", "method": {"name": "r²SCAN+U (U = 1 eV on Pu)", "program": "dft", "known_error": "On 18 oxides and halides of Np and Pu in our tests, each left out of the fit of its elements' energies, it missed measured formation enthalpies by 0.04 eV per atom on average, but, partly against estimated enthalpies, it put some halides 0.05 to 0.27 too low."}, "notes": ["A learned potential took the relaxation's first steps, and DFT finished it. No distortion of lower symmetry was looked for, except any that an order of spins or orbitals brings, so the crystal may be unstable against one.", "The values with spin–orbit coupling rest on a further run, with no atom moved and the spins started along c. All the others leave it out.", "The hull is built from a list of measured and predicted phases of these elements, in the same method. Most of those were relaxed by a learned potential and then loosely by DFT, which in a few left the potential's cell as it was.", "The energies of the metals with a U, and of O₂, F₂ and Cl₂, each have a shift that is fitted to measured formation enthalpies.", "The density takes Pu's mass number as 244.", "A label such as K1 counts that element's sites, in the structure's order.", "The formation energy is relative to bcc Cs, bcc K, Pu's fitted energy and Cl₂'s fitted energy.", "Our list of phases has no other structure of this formula, so none was compared.", "The moments on plutonium are the spins alone, without the orbital moment, which opposes the spin and is usually as large or larger. The real moments on plutonium, and their order, may be quite different, or they may vanish. With five 5f electrons plutonium's real moment is about 1 μB at most, and with six it is zero, so a larger spin here doesn't mean a larger real moment.", "Plutonium has no stable isotope, so this crystal is radioactive.", "The formation energy isn't corrected for spin–orbit coupling.", "In our tests on NpO₂ and PuO₂, the gap in r²SCAN+U was 0.9 to 1.4 eV too narrow (against the measured gaps in McCleskey et al., J. Appl. Phys. 113, 013515, 2013).", "With spin–orbit coupling a gap in r²SCAN+U is usually too narrow, so it needn't be nearer the real one than the gap without.", "r²SCAN+U can choose the wrong magnetic order, or give one to a crystal that really has none."], "caution": "Some of these results are doubtful; see the notes after them.", "structure": {"cell": {"a": 7.852, "c": 20.717}, "sites": [["Cs", "3a", 0, 0, 0], ["K", "3a", 0, 0, 0.2048], ["K", "3a", 0, 0, 0.7215], ["Pu", "3a", 0, 0, 0.5188], ["Cl", "9b", 0.0444, 0.3564, 0.117], ["Cl", "9b", 0.0857, 0.7023, 0.271]], "relaxed_in": "r²SCAN+U (U = 1 eV on Pu)", "before_relaxation": {"source": "a calculated one from the Alexandria database", "space_group": "R3", "cell": {"a": 7.885, "c": 21.181}, "sites": [["Cs", "3a", 0, 0, 0], ["K", "3a", 0, 0, 0.2043], ["K", "3a", 0, 0, 0.7194], ["Pu", "3a", 0, 0, 0.5175], ["Cl", "9b", 0.0498, 0.3611, 0.1153], ["Cl", "9b", 0.0835, 0.695, 0.2679]]}}, "values": {"formation_energy_eV_per_atom": -2.336, "energy_above_hull_meV_per_atom": 41, "band_gap_eV": 2.06, "gap_is_direct": true, "least_direct_gap_eV": 2.06, "density_g_per_cm3": 3.01, "volume_Å3_per_atom": 36.87, "magnetic_order": "ferromagnetic", "kind_of_order_is_decided_in_this_method": false, "net_moment_μB_per_formula_unit": 5.0, "band_gap_with_spin_orbit_eV": 1.9, "dimensions_of_bonding": 3, "is_polar": true, "nearest_neighbours_Å": {"Pu–Cl": 2.75, "K–Cl": 3.06, "Cs–Cl": 3.37}, "neighbours": {"Cs": "6 Cl (3 at 3.37 and 3 at 3.59 Å) [CsCl₆ octahedron, angles 79 to 106°]", "K1": "6 Cl (3 at 3.06 and 3 at 3.21 Å) [KCl₆ octahedron, angles 73 to 101°]", "K2": "6 Cl (3 at 3.15 and 3 at 3.21 Å) [KCl₆ octahedron, angles 69 to 104°]", "Pu": "6 Cl at 2.75 Å [PuCl₆ octahedron, angles 83 to 96°]", "Cl1": "1 Pu at 2.75 Å, 2 K at 3.15 and 3.21 Å and 1 Cs at 3.59 Å", "Cl2": "1 Pu at 2.75 Å, 2 K at 3.06 and 3.21 Å and 1 Cs at 3.37 Å"}, "lowest_mixture_of_other_formulas": [{"formula": "Cs2KPuCl6", "space_group": "P2_1/c", "share_of_atoms": 0.5, "formation_energy_eV_per_atom": -2.388, "structure_is_from": "Alexandria"}, {"formula": "K2PuCl5", "space_group": "Pnma", "share_of_atoms": 0.4, "formation_energy_eV_per_atom": -2.403, "structure_is_from": "the Materials Project"}, {"formula": "KCl", "space_group": "Fm-3m", "share_of_atoms": 0.1, "formation_energy_eV_per_atom": -2.226, "structure_is_from": "the Materials Project"}], "energy_above_that_mixture_meV_per_atom": 41}, "notes_on_the_results": {"notes": ["The magnetic order is undecided, since the lowest states are too close to rank with confidence. The spins lie 7.8 Å or more apart and hardly couple, so they would be paramagnetic at all but the lowest temperatures.", "An order of the f orbitals strains the crystal by up to 0.3% and shifts atoms by up to 0.04 Å, which is averaged out in the structure that is given. Before that averaging, Pu has 6 Cl (4 at 2.74, 1 at 2.76 and 1 at 2.77 Å).", "Occupations of the f shells' natural orbitals, out of 1 for each spin, with U = 1 eV on Pu: Pu, majority 1.00, 0.99 × 4, 0.07, 0.06 and minority 0.04 × 2, 0.03, 0.02 × 2, 0.01, 0.00. These 5f orbitals are found without spin–orbit coupling, which would mix them, so the real states are combinations of them.", "The electrons with a U may settle in several states, and this is the lowest that a search found in this cell. The orbitals with a U have less symmetry than the starting structure, and the atoms were free to follow.", "The band gap is direct, at the zone-boundary point k = (0, 0.5, 1). Both edges of the gap belong to the majority spin. The valence bands are as high at the zone-boundary point k = (0.5, 0, 0.5), to within 0.01 eV. Here k is in the reciprocal axes of the conventional cell."]}, "run_times": {"relaxation_and_ground_state": ["The learned potential PET-OMat, first guess at the structure, which DFT may not use (10 atoms): 9 s on 4 vCPUs (AMD EPYC).", "r²SCAN+U single point, 13 runs (10 atoms, spin-polarised): from 24 s (3×3×3 k-mesh, light settings) to 4.1 min (3×3×3 k-mesh) on 4 vCPUs, summing to 14 min.", "r²SCAN+U single point, 7 runs (20 atoms, 12 k-points, spin-polarised, light settings): 11 to 25 s each on 16 vCPUs (Intel Xeon), summing to 2.0 min.", "r²SCAN+U search for the lowest filling of the orbitals, 3 runs (10 atoms, spin-polarised, light settings): from 34 s (8 k-points) to 2.3 min (2×2×2 k-mesh) on 4 vCPUs, summing to 4.7 min.", "r²SCAN+U relaxation, 6 runs (spin-polarised): from 93 s (10 atoms, 3×3×3 k-mesh, 6 steps) to 5.5 min (10 atoms, 5×5×5 k-mesh, 2 steps) on 16 vCPUs, summing to 25 min.", "r²SCAN+U single point with band energies, 3 runs (10 atoms, spin-polarised): from 44 s (3×3×3 k-mesh, bands at 21 k-points) to 2.1 min (144 k-points, bands at 133 k-points) on 16 vCPUs (Intel Xeon), summing to 4.7 min.", "r²SCAN+U+SOC single point with band energies, 2 runs (10 atoms, 3×3×3 k-mesh): 2.3 min (bands at 21 k-points) and 11 min (with a search for the band edges over many further k-points) on 16 vCPUs (Intel Xeon).", "Together these used 13 vCPU-hours."]}}